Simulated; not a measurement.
{"series": "Guests making the same hops into vacancies of amorphous Ta₄N, in which only the guest changes", "guest": "Ge", "host": "amorphous Ta₄N", "what": "One Ge atom on a site of Ta, hopping into a vacancy of that site's element beside it. A real glass needn't diffuse by vacancies, which can close up, above all when it's warm.", "method": "Plane-wave PAW DFT in our DFT code, in neutral cells at the host's own lattice, with a Gaussian smearing of 0.1 eV and no vibrational terms. r²SCAN relaxed the atoms to about 0.025 eV/Å, and ran climbing-image elastic bands to 0.06, at the one k-point (¼, ¼, ¼) and without the program's default test that a top has only one unstable direction. Its energies are single points with a search for lower electronic states, on a shifted 2×2×2 mesh, with a smooth cutoff centred on 510 eV, and are extrapolated to no smearing. PBEsol and RPBE have the same structures, scaled to the host's volume in that functional, with no relaxation or search of their own, so a very low barrier can come out negative. They start from r²SCAN's state, or for a foreign guest from V to Ni afresh, with a moment on it.", "search": "The learned potential PET-MAD-S 1.6 tried 24 random vacancies, each with up to three of its nearest like atoms. 21 stayed open at both ends of a hop with a barrier, and each took its easiest such hop. r²SCAN ran 12 of them for the host's own atom, and these are among those that it confirmed. So they aren't a fair sample of all its sites, and probably favour that atom over a guest. A guest starts from that atom's band. The potential also relaxed three bowed paths for it, and r²SCAN ran the lowest that went another way, if that was about as low. Other neighbours' hops, and the vacancy's way back round the guest, weren't tried.", "definitions": "The substitution energy is that of exchanging a host atom for the guest, with both elements as reservoirs. It and the binding count from any lower state to which the host relaxed once its atom was put back (host_settled_by_eV). A vacancy's formation energy is against its own element too. The binding is positive where the guest makes the vacancy cheaper to form. The barrier is the path's top over its start. The activation over the host's own atom is the guest's barrier, less that atom's on the same hop and less the binding. An element's reference is its crystal, relaxed in each functional: diamond-type Ge; body-centred cubic Ta. A rate is (kT/h) exp(−barrier/kT), with that prefactor assumed, for a guest that is already at the start. It ignores the hop back, and so is no rate of diffusion. Neighbours lie within 0.45 Å of the sum of the two covalent radii. Charges and volumes are Bader's, and are null where the program warned of unstable basins at or beside the guest, and for Be, whose charges proved erratic. Moments are Hirshfeld's, and in a host that is otherwise no magnet a small one on the cell alone may be an artefact. atoms_near lists those within 3.6 Å of the guest, by their x, y and z from it in Å. band is at the one k-point, and gives each image's distance of the guest from its start in Å, and its energy in eV. Of the other bands, an unfinished one was usually stopped as too high, so its top is no saddle, and one to no well ends under 0.05 eV below its top. band's_warnings are the program's own codes. estimated_change_at_a_relaxed_volume_eV comes from the pressures and the bulk modulus, and isn't included in any value.", "lab_check": "This sort of host hasn't been checked. In metallic glasses, changes between guests in the main method's mean activation over the host's own atom missed those in measured activation energies of diffusion by 105% of their size.", "known_errors": "Sites differ, and one guest's barriers in one host scatter by a median 60% of their mean. A missed path leaves a barrier too high. Twice as many bowed paths from another seed moved 48 barriers by a mean of 0.000 eV (0.0% of their mean size). Going from the one k-point to the mesh moved 1309 barriers of voids and vacancies by a mean of 0.05 eV (5% of their mean size), and a 3×3×3 mesh then moved 16 voids' barriers by a mean of 0.02 eV (1% of their mean size). VASP's r²SCAN, on the same structures, differed from 23 barriers by a mean of 0.005 eV (0.5% of their mean size). The test of a top's order left 13 voids' barriers unchanged, 12 of them in metallic glasses. Three more, in trial cells of nitrides, gave no comparison, as the repeat found a lower start. No larger cell was tried.", "the_host": {"cells": "3 periodic cells with no surface, chosen from four or five for a low energy and no strong Bragg peak, though so small a cell can be partly ordered or demixed. Learned potentials quenched them from the melt (NEP89, under 1 GPa, at about 200 K/ps; PET-MAD-S 1.6 at about 300 K/ps), with springs to keep hot anions from pairing. The learned PET-MAD-S 1.6 annealed each briefly and kept whichever of 650 or more local disturbances, swaps of unlike atoms among them, lowered it, and r²SCAN relaxed it to about zero stress. Such a glass can still settle further, and a deposited film can be more porous, less pure or crystalline.", "atoms_in_a_cell": {"N": 20, "Ta": 80}, "in_r²SCAN_without_spin": {"density_g_cm3": 15.5, "one_cell's_rough_bulk_modulus_GPa": 220, "states_at_the_Fermi_level_per_eV_and_atom": 0.56, "mean_Bader_charges_e": {"N": -1.79, "Ta": 0.45}}}, "over_the_hops": {"on_Ta_sites": {"substitution_energy_eV": {"count": 4, "mean": {"r²SCAN": 0.57, "PBEsol": 0.45, "RPBE": 0.54}, "r²SCAN's_range": [0.03, 0.93], "r²SCAN's_standard_error": 0.19, "methods'_agreement_beyond_0.05_eV": {"on_each_member's_sign": {"agree": 3, "disagree": 0, "too_close_to_tell": 1}, "on_each_pair's_order": {"agree": 5, "disagree": 0, "too_close_to_tell": 1}}}, "activation_over_the_host's_own_atom_eV": {"count": 3, "mean": {"RPBE": -0.16}, "r²SCAN's_range": [1.39], "r²SCAN's_standard_error": 0.77, "methods'_agreement_beyond_0.05_eV": {"on_each_member's_sign": {"agree": 3, "disagree": 0}, "on_each_pair's_order": {"agree": 3, "disagree": 0}}}}}, "hops": [{"hop": 1, "cell": 1, "between_sites_of": "Ta", "substitution_energy_eV": {"r²SCAN": 0.74, "PBEsol": 0.64, "RPBE": 0.67}, "activation_over_the_host's_own_atom_eV": {"r²SCAN": 1.39, "PBEsol": 1.17, "RPBE": 1.21}, "barrier_of_the_host's_own_atom_eV": {"r²SCAN": 1.56, "PBEsol": 1.47, "RPBE": 1.51}, "vacancy's_formation_energy_with_no_guest_eV": {"r²SCAN": 3.41, "PBEsol": 3.53, "RPBE": 2.99}, "in_r²SCAN": {"with_no_vacancy": {"distance_from_the_site_Å": 0.7, "neighbours": {"Ta": {"count": 8, "shortest_Å": 2.62, "mean_Å": 2.85}}, "charge_e": -0.98, "volume_Å³": 19.9, "moment_μB": 0.0}, "at_the_start": {"neighbours": {"Ta": {"count": 8, "shortest_Å": 2.62, "mean_Å": 2.85}}, "charge_e": -0.92, "volume_Å³": 20.7, "moment_μB": 0.0, "atoms_near": "Ta 0.93 2.45 0.04; Ta -0.83 1.38 2.08; Ta 1.58 -2.11 -0.26; Ta -0.42 -1.79 1.97; Ta 2.34 0.63 -1.46; Ta 2.36 0.12 1.59; N -2.33 0.97 -1.32; N -0.71 -0.97 -3.01; Ta -1.79 2.69 -0.32; Ta -3.29 0.26 0.40; N 3.29 -0.78 -0.16; Ta -1.97 -2.99 0.12"}, "at_the_top": {"neighbours": {"N": {"count": 2, "shortest_Å": 1.96, "mean_Å": 2.0}, "Ta": {"count": 5, "shortest_Å": 2.57, "mean_Å": 2.94}}, "charge_e": 0.67, "volume_Å³": 16.1, "moment_μB": 0.0, "atoms_near": "N -1.89 -0.05 0.54; N -0.31 -1.67 -1.12; N 1.97 -0.06 -1.65; Ta 1.26 1.33 1.80; Ta 2.87 -0.35 0.30; Ta -1.54 1.85 1.74; Ta -2.42 -1.64 -0.79; Ta 1.77 -2.22 -1.54; Ta 0.35 3.34 -0.43; Ta 2.44 2.03 -1.37; N 0.24 3.18 1.67"}, "moving_most_across_the_top": "the guest", "at_the_end": {"neighbours": {"Ta": {"count": 9, "shortest_Å": 2.66, "mean_Å": 2.93}}, "charge_e": -0.68, "volume_Å³": 19.7, "moment_μB": 0.0}, "jump_Å": 3.85, "neighbours_left_behind": 7, "other_atoms_that_moved_over_1_Å": [], "band": [[0.0, 0.0], [0.3, 0.29], [0.7], [1.2, 1.73], [1.7, 2.18], [2.1, 2.3], [2.5, 2.2], [2.9, 1.81], [3.3, 1.26], [3.7, 1.0], [3.9, 0.94]], "other_bands'_tops_eV": ["2.30"], "moved_with_spin": false, "rise_in_the_cell's_pressure_from_start_to_top_GPa": -0.58, "estimated_change_at_a_relaxed_volume_eV": {"barrier": 0.01}}}, {"hop": 2, "cell": 1, "between_sites_of": "Ta", "no_binding": "The guest's places with and without the vacancy are 1.3 Å apart, so the difference between two sites might count as binding.", "doubts": ["At the start, the guest lies over 1 Å from its place in the hop of the host's own atom."], "substitution_energy_eV": {"r²SCAN": 0.59, "PBEsol": 0.54, "RPBE": 0.57}, "barrier_of_the_host's_own_atom_eV": {"r²SCAN": 0.37, "PBEsol": 0.37, "RPBE": 0.33}, "vacancy's_formation_energy_with_no_guest_eV": {"r²SCAN": 1.6, "PBEsol": 1.64, "RPBE": 1.47}, "in_r²SCAN": {"with_no_vacancy": {"distance_from_the_site_Å": 0.9, "neighbours": {"Ta": {"count": 9, "shortest_Å": 2.52, "mean_Å": 2.9}}, "charge_e": -0.86, "volume_Å³": 19.4, "moment_μB": 0.0}, "at_the_start": {"neighbours": {"Ta": {"count": 7, "shortest_Å": 2.69, "mean_Å": 2.84}}, "charge_e": -0.86, "volume_Å³": 21.8, "moment_μB": 0.0, "atoms_near": "Ta 2.38 1.16 0.49; Ta -0.71 -2.55 0.55; Ta 1.40 -1.22 1.96; Ta 2.14 -1.17 -1.34; Ta 0.17 1.45 2.41; N -2.45 0.67 -1.65; Ta -2.54 -1.28 -1.07; Ta 0.23 3.12 0.03; N -0.08 2.67 -2.15; Ta -0.49 -2.09 -2.83"}, "at_the_top": {"neighbours": {"Ta": {"count": 8, "shortest_Å": 2.61, "mean_Å": 2.93}}, "charge_e": -0.79, "volume_Å³": 21.5, "moment_μB": 0.0, "atoms_near": "Ta 0.75 1.51 1.99; Ta -0.23 -2.65 0.04; Ta 1.92 -1.24 1.45; Ta -1.97 -1.30 -1.62; N -1.91 0.66 -2.22; Ta 2.82 1.12 -0.04; Ta -0.53 -1.48 2.62; Ta 0.75 3.11 -0.48; Ta -3.10 1.10 -0.48; Ta 2.54 -1.17 -1.87; Ta -2.33 1.06 2.28"}, "moving_most_across_the_top": "the guest", "at_the_end": {"neighbours": {"Ta": {"count": 8, "shortest_Å": 2.61, "mean_Å": 2.74}}, "charge_e": -1.16, "volume_Å³": 21.1, "moment_μB": 0.0}, "jump_Å": 1.77, "neighbours_left_behind": 3, "other_atoms_that_moved_over_1_Å": [], "band": [[0.0, 0.0], [0.3, 0.05], [0.7, 0.14], [1.1, 0.07], [1.4, -0.12], [1.6, -0.27], [1.8, -0.35]], "other_bands'_tops_eV": ["0.14"], "moved_with_spin": false, "rise_in_the_cell's_pressure_from_start_to_top_GPa": 0.04, "estimated_change_at_a_relaxed_volume_eV": {"barrier": 0.0}}}, {"hop": 3, "cell": 2, "between_sites_of": "Ta", "doubts": ["Some of these results are doubtful; see the notes after them."], "substitution_energy_eV": {"r²SCAN": 0.03, "PBEsol": 0.01, "RPBE": 0.08}, "barrier_of_the_host's_own_atom_eV": {"r²SCAN": 0.56, "PBEsol": 0.56, "RPBE": 0.53}, "vacancy's_formation_energy_with_no_guest_eV": {"PBEsol": 4.45, "RPBE": 4.03}, "in_r²SCAN": {"with_no_vacancy": {"distance_from_the_site_Å": 0.6, "neighbours": {"Ta": {"count": 9, "shortest_Å": 2.61, "mean_Å": 2.85}}, "charge_e": -1.09, "volume_Å³": 20.1, "moment_μB": 0.0}, "at_the_start": {"neighbours": {"Ta": {"count": 8, "shortest_Å": 2.58, "mean_Å": 2.86}}, "charge_e": -1.0, "volume_Å³": 22.1, "moment_μB": 0.0, "atoms_near": "Ta -1.31 0.86 -2.04; Ta -1.58 -0.92 1.97; Ta 0.53 -2.60 0.42; Ta 1.43 -0.34 2.46; Ta -0.57 1.72 2.29; N 2.65 0.64 1.15; Ta -1.91 -2.18 -0.83; Ta -2.96 0.58 -0.07; Ta 1.13 2.18 -1.90; N 0.31 3.17 1.14; Ta 3.35 0.62 -0.75; Ta -1.09 3.40 -0.38"}, "at_the_top": {"neighbours": {"Ta": {"count": 7, "shortest_Å": 2.67, "mean_Å": 2.83}}, "charge_e": -0.85, "volume_Å³": 21.7, "moment_μB": 0.0}, "moving_most_across_the_top": "N, 5.3 Å from the guest", "at_the_end": {"neighbours": {"Ta": {"count": 9, "shortest_Å": 2.67, "mean_Å": 2.86}}, "charge_e": -0.99, "volume_Å³": 19.9, "moment_μB": 0.0}, "jump_Å": 2.93, "neighbours_left_behind": 6, "other_atoms_that_moved_over_1_Å": ["N 1.5"], "band": [[0.0, 0.0], [0.3, 0.06], [0.5, 0.18], [0.2, -0.14], [0.4, -0.61], [1.8, -0.71], [2.8, -1.33], [2.9, -1.22]], "band's_warnings": ["neb_end_point"], "other_bands'_tops_eV": ["0.34 (unfinished)"], "moved_with_spin": false, "rise_in_the_cell's_pressure_from_start_to_top_GPa": -0.06, "estimated_change_at_a_relaxed_volume_eV": {"barrier": 0.0}}, "notes_on_the_results": {"doubts": ["The motion across the top is chiefly that of other atoms, so the barrier of the hopping atom's own step may differ.", "At the end, a host atom lies over 1 Å from its place in the hop of the host's own atom."]}}, {"hop": 4, "cell": 3, "between_sites_of": "Ta", "substitution_energy_eV": {"r²SCAN": 0.93, "PBEsol": 0.62, "RPBE": 0.85}, "activation_over_the_host's_own_atom_eV": {"r²SCAN": -0.69, "PBEsol": -0.56, "RPBE": -0.69}, "barrier_of_the_host's_own_atom_eV": {"r²SCAN": 0.63, "PBEsol": 0.56, "RPBE": 0.64}, "vacancy's_formation_energy_with_no_guest_eV": {"r²SCAN": 2.87, "PBEsol": 2.98, "RPBE": 2.57}, "in_r²SCAN": {"with_no_vacancy": {"distance_from_the_site_Å": 0.3, "neighbours": {"N": {"count": 2, "shortest_Å": 2.2, "mean_Å": 2.2}, "Ta": {"count": 9, "shortest_Å": 2.61, "mean_Å": 2.79}}, "charge_e": -0.64, "volume_Å³": 16.2, "moment_μB": 0.0}, "at_the_start": {"neighbours": {"N": {"count": 2, "shortest_Å": 2.1, "mean_Å": 2.16}, "Ta": {"count": 7, "shortest_Å": 2.58, "mean_Å": 2.7}}, "charge_e": -0.48, "volume_Å³": 17.5, "moment_μB": 0.0}, "at_the_top": {"neighbours": {"N": {"count": 2, "shortest_Å": 2.11, "mean_Å": 2.17}, "Ta": {"count": 5, "shortest_Å": 2.56, "mean_Å": 2.69}}, "volume_Å³": 18.6, "moment_μB": 0.0, "atoms_near": "N -1.84 -0.82 0.61; N 0.92 1.49 -1.41; Ta 0.69 -0.36 -2.44; Ta -1.43 0.85 2.05; Ta -0.01 -2.43 1.15; Ta 0.50 2.65 0.27; Ta -1.83 -1.67 -1.39; N 2.11 -2.18 1.18; Ta -3.36 0.43 -0.20; Ta -2.12 1.21 -2.57"}, "moving_most_across_the_top": "the guest", "at_the_end": {"neighbours": {"Ta": {"count": 8, "shortest_Å": 2.66, "mean_Å": 2.92}}, "charge_e": -0.81, "volume_Å³": 21.6, "moment_μB": 0.0}, "jump_Å": 3.23, "neighbours_left_behind": 8, "other_atoms_that_moved_over_1_Å": [], "band": [[0.0, 0.0], [0.5, 0.17], [1.1, 0.29], [1.6, 0.22], [2.0, -0.29], [2.4, -0.89], [2.9, -1.43], [3.2, -1.61]], "moved_with_spin": false, "rise_in_the_cell's_pressure_from_start_to_top_GPa": -0.11, "estimated_change_at_a_relaxed_volume_eV": {"barrier": -0.01}}}], "run_times": ["r²SCAN relaxations and elastic bands in our DFT code, for a hop into a vacancy, 7 runs (99 atoms): 32 to 84 s each on one H100.", "searches for lower electronic states, and single points in r²SCAN, PBEsol and RPBE, in our DFT code, 6 runs (99 to 100 atoms): 51 to 147 s each on one H200.", "a search for paths on the learned potential PET-MAD-S 1.6, 4 runs (99 atoms): 221 to 470 s each on 4 vCPUs (Intel Xeon).", "searches for lower electronic states, and single points in r²SCAN, PBEsol and RPBE, in our DFT code, 9 runs (99 to 100 atoms): 51 to 161 s each on one H100.", "r²SCAN relaxations in our DFT code, of a guest on the host's site, 4 runs (100 atoms): 309 to 367 s each on 8 vCPUs (AMD EPYC 9755).", "r²SCAN relaxations and elastic bands in our DFT code, for a hop into a vacancy (99 atoms): 36 s on one H200.", "r²SCAN relaxation of an element's crystal in our DFT code, 2 runs (1 to 2 atoms): 7 to 11 s each on 8 vCPUs (AMD EPYC).", "PBEsol relaxation of an element's crystal in our DFT code, 2 runs (1 to 2 atoms): 6 to 8 s each on 8 vCPUs (AMD EPYC).", "RPBE relaxation of an element's crystal in our DFT code, 2 runs (1 to 2 atoms): 7 to 9 s each on 8 vCPUs (AMD EPYC)."]}